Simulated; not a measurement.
{"formula": "Hf7ZrO16", "space_group": "I-4m2", "property": "elastic stiffness", "method": {"name": "r²SCAN, from the stresses under strains of about 1% with the atoms relaxed, at 0 K", "program": "dft", "known_error": "In our tests of r²SCAN on semiconductors and insulators without moments, the bulk modulus was typically 6% from the measured one (167 crystals), and the shear modulus 4%, mostly too high (57)."}, "notes": ["The constants are the independent ones, in Voigt's notation, with x along a and y in the plane of a and b.", "The first three moduli are a polycrystal's, as Hill's means of Reuss's and Voigt's bounds, and they give the sound speeds and the Debye temperature. The hydrostatic bulk modulus is a single crystal's, in the limit of zero pressure. The minimum conductivity is Cahill's estimate of what vibrations alone would carry in the same solid fully disordered, at high temperature, and isn't the crystal's.", "An elastically stable crystal can still have unstable vibrations.", "The values leave out spin–orbit coupling.", "The remaining notes are on the crystal's structure and ground state.", "The gap in r²SCAN is typically 20 to 30% too narrow, by our tests."], "caution": "Some of these results are doubtful; see the notes after them.", "values": {"bulk_modulus_GPa": 200, "shear_modulus_GPa": 64.2, "young_modulus_GPa": 174, "poisson_ratio": 0.35, "elastically_stable": true, "elastic_constants_GPa": {"C11": 392, "C12": 245, "C13": 69.6, "C33": 312, "C44": 18.4, "C66": 182}, "density_g_per_cm3": 9.94, "hydrostatic_bulk_modulus_GPa": 192, "bulk_modulus_bounds_GPa": [192, 207], "shear_modulus_bounds_GPa": [37.1, 91.3], "universal_anisotropy_index": 7.4, "bulk_over_shear_modulus": 3.11, "young_moduli_along_x_y_z_GPa": [236, 236, 297], "linear_compressibilities_along_x_y_z_per_TPa": [1.28, 1.28, 2.63], "longitudinal_sound_speed_km_per_s": 5.36, "transverse_sound_speed_km_per_s": 2.54, "mean_sound_speed_km_per_s": 2.86, "debye_temperature_K": 382, "minimum_lattice_thermal_conductivity_W_per_m_K": 1.2}, "structure": {"cell": {"a": 7.16, "c": 10.412}, "sites": [["Hf", "2a", 0, 0, 0], ["Hf", "4f", 0, 0.5, 0.0005], ["Hf", "8h", 0.2501, 0.7501, 0.25], ["Zr", "2b", 0, 0, 0.5], ["O", "8i", 0.2484, 0, 0.152], ["O", "8i", 0.2504, 0, 0.9021], ["O", "8i", 0.2503, 0, 0.6521], ["O", "8i", 0.2515, 0, 0.4013]], "relaxed_in": "r²SCAN", "starting_structure": "an ordered model of a disordered alloy, made by putting other elements into a structure from the Materials Project or the Crystallography Open Database and relaxing it with the learned potential PET-OMat"}, "ground_state": {"method": "r²SCAN", "program": "dft", "energy_above_hull_meV_per_atom": 45, "magnetic_order": "none"}, "notes_on_the_results": {"notes": ["The crystal is so anisotropic that its polycrystal's shear modulus, and what follows from that, is only a rough guide."]}, "run_times": {"this_property": ["r²SCAN relaxation in a fixed cell for the elastic constants, 5 runs (24 atoms, 75 k-points): from 10 s (1 step) to 52 s (6 steps) on 16 vCPUs (AMD EPYC), summing to 2.8 min."]}}